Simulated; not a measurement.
{"formula": "Ni2Pd3", "space_group": "C2/c", "property": "orbital make-up of the electronic states", "method": {"name": "r²SCAN, with Löwdin's projections of the states", "program": "our DFT code", "known_error": "In our tests on 61 crystals, our DFT code and VASP agreed within 0.05 eV on a centre and 1 point on a share nine times in ten, but another choice of orbitals often changes a share by 10 to 60% of itself, and typically moves a centre by 0.1 eV, or by 0.3 for an early metal's d and 0.7 for a metal's p."}, "notes": ["Our DFT code projects the states on free atoms' orbitals, made orthogonal by Löwdin's method, and our own script averages over energy, so counts and shares are approximate.", "A shell's centre is the mean energy of the middle 80% of its filled states, over all its element's atoms, and its marks are the means around their 10% and 90% points. Its count includes its share of the bonds, so a formally empty shell has one too.", "Energies are from the Fermi level, and states are counted down to −12 eV. A shell may have gaps between its marks, so its centre is a mean and needn't be a level. Weight in a distant band can pull a mark far out, and the centre too.", "Densities of states are of both spins, and are converged to about 5%, except beside narrow peaks and in dips. Those at the Fermi level are averaged over about 0.1 eV, so beside a steep edge they take in its tail.", "The rest of the states lies in shells that aren't named, such as most elements' outer s, or in no orbital, as between the atoms. Most metals' empty p shells aren't projected on, so their neighbours' counts and shares take in part of that weight.", "The remaining notes are on the crystal's structure and ground state.", "r²SCAN can give a metal moments that are too large, or that the real one lacks, and can choose the wrong order."], "values": {"filled_shells": {"Ni 3d": {"electrons_per_atom": 8.7, "centre_eV": -2.06, "lower_mark_eV": -4.1, "upper_mark_eV": -0.6}, "Pd 4d": {"electrons_per_atom": 9.3, "centre_eV": -3.01, "lower_mark_eV": -5.0, "upper_mark_eV": -0.8}}, "states_at_the_fermi_level_per_eV_per_atom": 0.87, "mean_states_per_eV_per_atom_in_ranges_from_the_fermi_level": {"−1.5 to 0 eV": 1.72, "−0.3 to 0 eV": 1.02, "0 to 0.3 eV": 0.96, "0 to 1.5 eV": 0.58}, "shares_at_the_fermi_level_percent": {"Ni 3d": 51, "Pd 4d": 40, "the rest": 9}, "states_at_the_fermi_level_per_eV_per_atom_of_its_element": {"Ni 3d": 1.12, "Pd 4d": 0.58}}, "structure": {"cell": {"a": 4.634, "b": 13.244, "c": 4.672, "beta": 110.18}, "sites": [["Ni", "4e", 0, 0.0521, 0.25], ["Ni", "4e", 0, 0.6493, 0.25], ["Pd", "4e", 0, 0.2456, 0.25], ["Pd", "4e", 0, 0.454, 0.25], ["Pd", "4e", 0, 0.8562, 0.25]], "relaxed_in": "r²SCAN", "starting_structure": "a calculated one from the Alexandria database"}, "ground_state": {"method": "r²SCAN", "program": "our DFT code", "energy_above_hull_meV_per_atom": 47, "magnetic_order": "ferromagnetic"}, "notes_on_the_results": {"notes": ["Within 1.5 eV of the Fermi level the density of states, per eV and atom and averaged over about 0.1 eV, is highest (2.37) at the lower end of that range. Within 1.5 eV of the Fermi level it is lowest (0.26) at the upper end of that range."]}, "run_times": {"this_property": ["Our DFT code, r²SCAN single point with density of states (10 atoms, 648 k-points, 3,840-point k-mesh for the density of states, spin-polarised): 4.6 min on 16 vCPUs (AMD EPYC)."]}}